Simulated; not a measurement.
{"formula": "BaBi2O6", "space_group": "P-31m", "property": "point defect", "of": {"defect": "K on Ba's site"}, "method": {"name": "DD-RSH-CAM supercell at one k-point, with the atoms held where r²SCAN left them after a search in PBEsol, and corrected for its size", "program": "VASP 6.6.1, with our DFT code for the band gap and the permittivities, and pydefect 0.10.1 for the correction", "known_error": "Four deep acceptors' levels were 0.4 to 1.2 eV deeper than measured."}, "notes": ["Charges from +1 to −1 were calculated, in a supercell of 54 atoms whose images lie 9.7 Å apart. There, at one mean-value k-point, away from Γ, VASP relaxed ten defect structures with PBEsol, and then, with r²SCAN, the best at each charge that the defect held. A relaxation stops, often at its first step in the second functional, once it is predicted to gain under 4 meV more in the first or 8 meV in the second, and that gain is counted. One that runs out of steps may have up to 50 meV left. The size correction (after Kumagai and Oba) uses a static permittivity of 8.3 to 13.0 by axis.", "This K has no valence electron left to give once the defect's charge is −1, so at +1 the further holes are on the host's atoms. Only the nearest neighbours are listed, so longer bonds may be left out.", "The remaining notes are on the crystal's structure and ground state.", "The gap in r²SCAN is typically 20 to 30% too narrow, by our tests."], "caution": "Some of these results are doubtful; see the notes after them.", "structure": {"cell": {"a": 5.606, "c": 5.779}, "sites": [["Ba", "1a", 0, 0, 0], ["Bi", "2d", "1/3", "2/3", 0.5], ["O", "6k", 0.3805, 0, 0.295]], "relaxed_in": "r²SCAN", "starting_structure": "a calculated one, made by putting other elements into a structure from the Materials Project or the Crystallography Open Database and relaxing it with the learned potential PET-OMat"}, "values": {"host_band_gap_eV": 4.19, "stable_charges": [1, 0, -1], "transition_levels": [{"charges": "+1/0", "above_valence_band_eV": 1.76, "below_conduction_band_eV": 2.43}, {"charges": "0/-1", "above_valence_band_eV": 2.16, "below_conduction_band_eV": 2.03}]}, "ground_state": {"method": "r²SCAN", "program": "our DFT code", "energy_above_hull_meV_per_atom": 0, "magnetic_order": "none"}, "notes_on_the_results": {"notes": ["VASP then ran DD-RSH-CAM on four of the defect's structures and on the perfect cell, with the atoms held. Those are the states that were stable in r²SCAN or might become so, and the hybrid hasn't tested any other charge. The valence-band top is the perfect cell's highest level, moved by r²SCAN's step from its k-point to the true top, and the gap of 4.2 eV is DD-RSH-CAM's by our DFT code. These values leave out spin–orbit coupling, which widens the ground state's gap by 0.03 eV. DD-RSH-CAM's share of exact exchange falls from 100% at short range to 25% at long range, which is the inverse of the crystal's electronic permittivity, and is half way between at 0.4 Å.", "As the Fermi level rises through the gap, the defect's charge goes from +1 to 0, then −1. (+1/0) lies 1.76 eV above the valence-band top and 2.43 eV below the conduction-band bottom. (0/−1) lies 2.16 eV above the valence-band top and 2.03 eV below the conduction-band bottom.", "Counting from the valence-band top, the study from r²SCAN's energies, in HSE06's gap of 2.8 eV, has (+1/0) at 0.78 eV; (0/−1) at 0.94 eV. That puts (+1/0) 2.04 eV and (0/−1) 1.87 eV below HSE06's conduction-band bottom. That study's energy at a charge of 0 isn't plain r²SCAN's, whose self-interaction tends to spread a carrier. The trapped hole's energy is taken from its orbital, as calculated in the same structure without that carrier.", "At a charge of −1, it has 6 O at 2.76 Å, where Ba had 6 O at 2.73 Å. At a charge of 0, with one unpaired electron and 83% of the atoms' spin on one O, it has 6 O at 2.66 to 2.79 Å, where Ba had 6 O at 2.73 Å. At a charge of +1, it has 6 O at 2.66 to 2.83 Å, where Ba had 6 O at 2.73 Å, and one O atom has moved 1.7 Å off its site, and two O have formed a bond of 1.47 Å.", "At a charge of 0, DD-RSH-CAM leaves a force of 1.5 eV/Å, net of any in the perfect cell, on an atom, so that state might gain up to some tenths of an eV by relaxing. With self-interaction taken out, the study in r²SCAN traps a hole 0.94 eV from the valence-band top, at a charge of 0. Methods can differ by half an eV or more on such a carrier, even on one structure.", "In the study in r²SCAN, the last hole at a charge of +1 is bound hardly more deeply, if at all, than one that traps itself in the perfect crystal, which gains 0.67 eV with its self-interaction avoided. So it may belong or pass to the host, and that charge may not be stable. In our tests on nine oxides of Zn, Cd or main-group metals, DD-RSH-CAM's gap was always wider than the measured one, by 0.7 eV on average. So this gap may be too wide, and levels may lie nearer one edge or both than is given.", "The remaining notes are on the crystal's structure and ground state.", "Learned potentials relaxed some other structures of this formula and put them higher, and DFT didn't calculate them, so one may still be lower."]}, "run_times": {"this_property": ["Our DFT code, r²SCAN DFPT permittivity and Born charges with their ground state (9 atoms, 5×5×5 k-mesh, further k-points of its own for the field's response): 10 s on 16 vCPUs (AMD EPYC).", "Our DFT code, RPA@r²SCAN dielectric matrix at one q-point with its ground state (9 atoms, 3 k-points, 656 empty bands, 150 eV screening cutoff): 9 s on 16 vCPUs (AMD EPYC).", "Our DFT code, DD-RSH-CAM single point (9 atoms, 4×4×4 k-mesh): 13 s on 16 vCPUs (AMD EPYC).", "Our DFT code, DD-RSH-CAM's screened stand-in single point with band energies (9 atoms, 4×4×4 k-mesh, bands at 2 k-points): 24 s on 16 vCPUs (AMD EPYC).", "Our DFT code, HSE06 single point with band energies (9 atoms, 4×4×4 k-mesh, bands at 2 k-points): 25 s on 16 vCPUs (AMD EPYC).", "Our DFT code, r²SCAN single point with band energies (9 atoms, 5×5×5 k-mesh, bands at 4 k-points): 10 s on 4 vCPUs (AMD EPYC).", "Our DFT code, r²SCAN DFPT Γ-point phonons, permittivity and Born charges with their ground state (9 atoms, 5×5×5 k-mesh, further k-points of its own for the field's response): 27 s on 16 vCPUs (AMD EPYC).", "pydefect, finite-size charge corrections, 14 runs: 2 to 3 s each on 4 vCPUs, summing to 32 s.", "Its runs, timed or not, include those on the perfect crystal, and the semilocal search for the defect's structures."]}}